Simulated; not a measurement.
{"formula": "Co5Ni", "space_group": "Cmmm", "property": "magnetic ground state among collinear orders", "method": {"name": "r²SCAN", "program": "dft", "known_error": "On metals of V to Ni other than oxides and halides in our tests, it told rightly whether a magnet has a net moment or is an antiferromagnet in 82 of 96, made strong magnets' net moments 14% too large on average, and gave moments to 13 of 22 that have no magnetic order. Its competing phases and elements may have used any of our builds. Put on one zero, their energies agreed within 0.13 meV per atom in nine of ten, but about one magnetic run in fifty ended in another state."}, "notes": ["The moments are spins alone, and a site's is that within a sphere whose radius is about 0.4 of its atom's shortest bond.", "A label such as Co1 counts that element's sites, in the structure's order.", "Moments that are too large can reverse the polarisation's sign, as they do in iron.", "r²SCAN puts the magnetic metals Cr, Fe and Co too low in energy beside many of their compounds, so one that has been made can seem unstable, most of all where that element is among its competing phases.", "In our tests r²SCAN made most magnetic metals' net moments too large, a few by over half. A weak moment can be several times too large, and even a large one may not be real."], "caution": "Some of these results are doubtful; see the notes after them.", "structure": {"cell": {"a": 3.504, "b": 10.471, "c": 3.518}, "sites": [["Co", "2a", 0, 0, 0], ["Co", "4i", 0, 0.3336, 0], ["Co", "4j", 0, 0.1668, 0.5], ["Ni", "2c", 0.5, 0, 0.5]], "relaxed_in": "r²SCAN", "starting_structure": "a calculated one from the Alexandria database"}, "values": {"magnetic_order": "ferromagnetic", "kind_of_order_is_decided_in_this_method": true, "net_moment_μB_per_formula_unit": 9.95, "magnetisation_T": 1.8, "site_moments_μB": {"Co1": 1.99, "Co2": 1.97, "Co3": 1.95, "Ni": 0.74}, "spin_polarisation_at_fermi_level_percent": -69, "list_of_orders": [{"order": "parallel spins", "energy_meV_per_magnetic_atom": 0}, {"order": "spins opposed in none of the Co1–Co2 pairs at 2.47 Å, all of the Co3–Co3 pairs at 2.47 Å, none of the Co2–Ni pairs at 2.48 Å and none of the Co3–Ni pairs at 2.48 Å", "energy_meV_per_magnetic_atom": 151}, {"order": "spins opposed in none of the Co1–Co2 pairs at 2.47 Å, all of the Co3–Co3 pairs at 2.47 Å, none of the Co2–Ni pairs at 2.48 Å and half of the Co3–Ni pairs at 2.48 Å (0.6 μB on Ni)", "energy_meV_per_magnetic_atom": 163}, {"order": "spins opposed in all of the Co1–Co2 pairs at 2.47 Å, none of the Co3–Co3 pairs at 2.47 Å, half of the Co2–Ni pairs at 2.48 Å and none of the Co3–Ni pairs at 2.48 Å (0.3 μB on Ni)", "energy_meV_per_magnetic_atom": 261}]}, "ground_state": {"method": "r²SCAN", "program": "dft", "energy_above_hull_meV_per_atom": 20}, "notes_on_the_results": {"notes": ["By their coarse meshes of k-points, the list's energies can be several meV off.", "The polarisation is averaged over about 0.1 eV, and is negative since it favours the minority spin.", "This is the lowest state found from 30 collinear starts. The list's distances and energies, per Co or Ni atom, are from rougher runs with fewer k-points, on the structure relaxed from parallel spins. With the two compared states relaxed and with the full k-points, the best other state lies 128 meV per Co or Ni atom higher. The list leaves out further states, from +199 up."]}}